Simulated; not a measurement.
{"formula": "Na3Br2Cl", "space_group": "Immm", "property": "electric field gradients and quadrupole couplings", "method": {"name": "r²SCAN+rVV10", "program": "dft", "known_error": "In our tests on 74 crystals, 83 quadrupole couplings of various elements lay typically 10% from the measured ones, and within 25% four times in five, though small ones can be far off."}, "notes": ["The gradients are for atoms at rest. Vzz is the tensor's principal value of largest size. A coupling is the size of eQVzz/h, for the isotope's tabulated quadrupole moment Q (Stone, IAEA, INDC(NDS)-0833, 2021). A site's number counts its element's sites in the structure's order.", "The remaining notes are on the crystal's structure and ground state.", "The gap of a halide in r²SCAN+rVV10 is typically 25 to 35% too narrow, by our tests."], "values": {"sites": {"Na1": {"Vzz_1e21_V_per_m2": 0.28, "asymmetry": 0.23, "isotope": "23Na", "quadrupole_coupling_size_MHz": 0.707, "highest_NQR_line_MHz": 0.356}, "Na2": {"Vzz_1e21_V_per_m2": -0.101, "asymmetry": 0.56, "isotope": "23Na", "quadrupole_coupling_size_MHz": 0.254, "highest_NQR_line_MHz": 0.133}, "Br": {"Vzz_1e21_V_per_m2": -0.81, "asymmetry": 0.73, "isotope": "79Br", "quadrupole_coupling_size_MHz": 6.04, "highest_NQR_line_MHz": 3.28}, "Cl": {"Vzz_1e21_V_per_m2": 0.65, "asymmetry": 0.69, "Vzz_axis": "along a", "isotope": "35Cl", "quadrupole_coupling_size_MHz": 1.29, "highest_NQR_line_MHz": 0.695}}}, "structure": {"cell": {"a": 4.09, "b": 5.802, "c": 12.287}, "sites": [["Na", "2a", 0, 0, 0], ["Na", "4i", 0, 0, 0.3425], ["Br", "4j", 0.5, 0, 0.1678], ["Cl", "2d", 0.5, 0, 0.5]], "relaxed_in": "r²SCAN+rVV10", "starting_structure": "a calculated one from the Alexandria database"}, "ground_state": {"method": "r²SCAN+rVV10", "program": "dft", "energy_above_hull_meV_per_atom": 6, "magnetic_order": "none"}, "notes_on_the_results": {"notes": ["By Löwdin's projections, Cl's p orbital along the axis of Vzz holds 1.92 electrons, and the two across it 1.93 each on average. These counts move charge from anions to cations, so they compare only between sites with like neighbours, and to about 0.03 electron. In our tests an imbalance of under 0.2 electron followed the gradient poorly."]}, "run_times": {"this_property": ["r²SCAN+rVV10 single point with electric field gradients (6 atoms, 243 k-points): 17 s on 4 vCPUs (Intel Xeon).", "r²SCAN+rVV10 single point (6 atoms, 243 k-points): 14 s on 4 vCPUs (Intel Xeon).", "Together these used 2.1 vCPU-minutes."]}}